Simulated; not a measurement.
{"formula": "GeS2", "space_group": "P4_2/nmc", "property": "point defect", "of": {"defect": "Al on Ge's site"}, "method": {"name": "r²SCAN+rVV10 supercell at one k-point, searched from several starting structures in PBEsol, corrected for its size, and set against HSE06's band edges", "program": "VASP 6.6.1, with our DFT code for the band edges and the permittivity, and pydefect 0.10.1 for the correction", "known_error": "Twenty-four acceptors' levels were 0.26 eV from measured ones on average, and mostly too deep, and localised holes were up to 0.8 eV too deep; formation energies were 0.5 eV off for Schottky and Frenkel pairs, nearly all in halides, and a like calculation of neutral oxygen vacancies was 0.8 eV off."}, "notes": ["Charges from +1 to −1 were calculated, in a supercell of 48 atoms whose images lie 9.8 Å apart. There, at one mean-value k-point, away from Γ, VASP relaxed eight defect structures with PBEsol, and then, with r²SCAN+rVV10, the best at each charge that the defect held. A relaxation stops, often at its first step in the second functional, once it is predicted to gain under 4 meV more in the first or 8 meV in the second, and that gain is counted. One that runs out of steps may have up to 50 meV left. The size correction (after Kumagai and Oba) uses a static permittivity of 5.2 to 10.1 by axis.", "Only the nearest neighbours are listed, so longer bonds may be left out.", "The remaining notes are on the crystal's structure and ground state.", "A real form can lie above another if it is made at high pressure or temperature. DFT can also misrank two forms, as r²SCAN puts rutile above anatase, and hcp Co above bcc.", "The gap in r²SCAN+rVV10 is typically 20 to 30% too narrow, by our tests."], "caution": "Some of these results are doubtful; see the notes after them.", "structure": {"origin_choice": 2, "cell": {"a": 3.476, "c": 11.006}, "sites": [["Ge", "2a", 0.75, 0.25, 0.75], ["S", "4d", 0.25, 0.25, 0.1221]], "relaxed_in": "r²SCAN+rVV10", "starting_structure": "a calculated one from the Materials Project"}, "values": {"host_band_gap_eV": 2.26, "stable_charges": [0, -1], "further_charges_may_be_stable": true, "transition_levels": [{"charges": "0/-1", "above_valence_band_eV": 0.78, "below_conduction_band_eV": 1.48, "kind": "hole localised at the defect"}], "formation_energy_with_fermi_level_at_valence_band_top_eV": {"0": 0.69, "-1": 1.48}, "formation_energy_with_fermi_level_in_mid_gap_eV": 0.34, "growth_for_these_energies": {"favours_the_defect": "most", "chemical_potentials_from_elements_at_0_K_eV": {"Al": -3.15, "Ge": -1.12}, "in_equilibrium_with": ["elemental S", "solid Al₂S₃ from the Materials Project"]}, "unpaired_electrons": {"0": 1, "-1": 0}}, "ground_state": {"method": "r²SCAN+rVV10", "program": "our DFT code", "energy_above_hull_meV_per_atom": 26, "magnetic_order": "none"}, "notes_on_the_results": {"notes": ["Aligned by the mean electrostatic potential, HSE06's valence-band top lies 0.46 eV below r²SCAN+rVV10's, and its conduction-band bottom 0.25 eV above r²SCAN+rVV10's, whose gap is 1.56 eV with the supercell's settings. Unless it is said below, a deep level stays put while those edges move, so its depth changes by that edge's shift.", "At the level (0/−1) the hole is localised on a pair of S that were 3.49 Å apart. Its energy is taken from the orbital that it empties, in the distorted cell with that orbital filled, since r²SCAN would spread it out, and moves with the valence-band top from r²SCAN to HSE06. In our tests holes that spread this far over their neighbours came out 0.2 to 0.3 eV too deep in a cell of the usual size. It isn't known whether the defect can turn positive, since no starting structure put a second hole into the first one's distortion.", "At a charge of −1, it has 4 S at 2.26 Å, where Ge had 4 S at 2.24 Å. At a charge of 0 the defect has the localised hole. It is shared by two S, which close from 3.49 to 3.34 Å and hold 38% and 17% of its orbital.", "The following capture's numbers are only for information, and aren't settled, since the carrier is loosely trapped, and in GaN such a one's emission came out 0.8 eV too low. At a charge of 0 the defect can capture an electron from the conduction-band bottom, which frees 1.48 eV. The atoms then move, by 2.1 amu^½ Å in mass-weighted distance, and give 0.30 eV to phonons, so the emission peaks at 1.18 eV. Of that relaxation, 0.11 eV is the correction for the cell's size, mostly for the ions' polarisation beyond it. The motion and its forces are only those within the cell. By the forces that set off that motion, the phonons' mean energy is 39 meV, and so the Huang–Rhys factor is 7.8. That makes the band 0.26 eV wide at half its height in the cold, and 0.32 eV at 300 K. The two states' parabolas cross 1.1 eV up, which is the classical barrier to capture without light. Any error in HSE06's gap passes into these energies.", "With the Fermi level less than 0.79 eV below the conduction-band bottom its energy is below zero, so it would form until it had pushed the Fermi level back.", "The remaining notes are on the crystal's structure and ground state.", "The crystal lies 26 meV per atom above another structure of this formula, a measured one (COD 1528803) in space group I-42d, whose strongest bonds, judged by their lengths, form a three-dimensional network."]}, "run_times": {"this_property": ["Our DFT code, r²SCAN single point, 2 runs (6 atoms): 6 s (64 k-points) and 7 s (288 k-points) on 4 vCPUs (AMD EPYC).", "Our DFT code, r²SCAN single point with band energies, 2 runs (6 atoms, 64 k-points): 7 s (bands at 21 k-points) and 8 s (bands at 67 k-points) on 4 vCPUs (AMD EPYC).", "Our DFT code, HSE06 single point with band energies (6 atoms, 98 k-points, bands at 4 k-points): 30 s on 16 vCPUs (AMD EPYC).", "Our DFT code, r²SCAN single point with band energies (6 atoms, 144 k-points, bands at 4 k-points): 6 s on 4 vCPUs (AMD EPYC).", "Our DFT code, r²SCAN DFPT Γ-point phonons, permittivity and Born charges with their ground state (6 atoms, 128 k-points, 432-point k-mesh for the density and further k-points of its own for the field's response): 29 s on 16 vCPUs (AMD EPYC).", "pydefect, finite-size charge corrections, 14 runs: 2 to 5 s each on 4 vCPUs (AMD EPYC), summing to 41 s.", "Its runs, timed or not, include those on the perfect crystal, and any on an element, but not those behind its hull of competing phases."]}}